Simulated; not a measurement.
{"material": "amorphous Al₂TiO₅", "nominal_atomic_percent": {"Al": 25.0, "O": 62.5, "Ti": 12.5}, "how_its_cells_were_made": "The learned potential PET-MAD-S 1.6 cooled 6 melts of about 96 atoms (starting temperature 2900 to 3600 K) at 64 to 78 K/ps, with its pressure corrected to DFT's, to 45% of their starting temperature, and then to 300 K in a few ps. VASP, in r²SCAN+rVV10 without spin, then relaxed each glass's atoms and volume at 0 K. Springs kept the hot anions from pairing. So fast a quench leaves more disorder than a real glass has, and the composition may really crystallise or unmix.", "cell": "Number 2 of 4. One cell's values scatter about the glass's.", "atoms_in_the_cell": {"Al": 24, "O": 60, "Ti": 12}, "structure": {"method": "A learned potential's quench, last relaxed in r²SCAN+rVV10 by our DFT code.", "cubic_cell_side_angstrom": 10.161, "positions_angstrom": {"Al": [[0.12, 9.28, 3.49], [3.75, 3.74, 4.57], [3.21, 9.89, 0.47], [4.76, 8.44, 6.63], [1.27, 4.27, 3.18], [1.08, 4.35, 8.34], [4.12, 4.63, 7.6], [1.6, 9.68, 8.48], [4.55, 1.65, 6.7], [0.06, 8.68, 0.44], [1.58, 1.84, 5.95], [5.66, 9.67, 8.93], [9.53, 2.12, 3.33], [5.97, 4.24, 0.13], [3.21, 2.4, 9.44], [0.31, 4.15, 5.72], [2.09, 6.59, 6.9], [8.64, 0.03, 8.25], [1.9, 7.18, 1.26], [2.6, 6.43, 4.01], [6.63, 4.03, 2.83], [0.18, 3.05, 0.41], [1.61, 9.03, 5.83], [8.72, 5.82, 6.93]], "O": [[7.28, 10.01, 4.38], [6.77, 5.62, 6.91], [1.12, 3.16, 7.03], [9.44, 0.48, 2.83], [6.89, 3.03, 8.92], [2.56, 5.27, 8.05], [1.69, 10.0, 4.18], [3.34, 7.92, 3.04], [1.97, 8.75, 0.04], [7.17, 0.33, 9.21], [6.04, 7.83, 5.47], [8.72, 4.05, 6.48], [6.21, 1.98, 6.02], [6.96, 5.38, 4.0], [1.9, 8.23, 7.51], [2.98, 0.62, 1.97], [0.4, 5.6, 7.0], [0.78, 8.41, 2.11], [9.95, 4.93, 4.16], [1.78, 5.85, 2.51], [5.44, 4.99, 1.75], [4.86, 0.04, 7.41], [3.61, 6.81, 0.79], [9.95, 9.13, 5.31], [7.05, 5.77, 0.03], [5.28, 3.07, 3.57], [4.72, 4.36, 5.96], [9.76, 4.4, 9.51], [2.85, 3.24, 2.96], [8.75, 1.54, 7.35], [4.86, 9.69, 0.25], [6.13, 7.96, 2.23], [8.68, 8.07, 3.39], [9.22, 1.75, 0.18], [4.03, 2.82, 7.96], [2.65, 0.76, 9.3], [7.1, 3.33, 1.24], [8.46, 8.61, 0.79], [10.07, 9.64, 9.07], [4.46, 2.67, 0.54], [2.15, 4.68, 4.83], [0.45, 2.51, 4.71], [7.84, 2.7, 3.67], [4.84, 0.7, 3.56], [0.41, 6.88, 0.15], [6.92, 0.76, 1.86], [5.64, 8.02, 8.27], [3.59, 9.18, 5.49], [4.07, 6.71, 6.58], [1.73, 7.27, 5.24], [8.76, 5.66, 1.9], [8.45, 6.64, 8.47], [1.73, 3.27, 9.74], [7.96, 9.06, 7.12], [1.51, 0.38, 6.86], [0.24, 3.2, 2.15], [5.14, 5.1, 8.94], [4.3, 5.79, 3.9], [3.31, 2.12, 5.48], [8.62, 6.8, 5.5]], "Ti": [[8.66, 6.16, 3.64], [6.49, 6.42, 8.56], [7.46, 1.72, 0.36], [7.51, 9.13, 2.21], [3.41, 9.62, 3.72], [8.17, 8.63, 5.45], [4.06, 2.1, 2.28], [7.57, 2.79, 7.22], [5.62, 6.04, 5.37], [4.78, 6.68, 2.09], [8.98, 5.95, 0.07], [6.51, 1.42, 4.15]]}}, "density": {"method": "The volume that VASP's r²SCAN+rVV10 gave after the learned potential's quench.", "known_error": "It was 4% from the measured density (root mean square) in 45 oxide glasses and dense films.", "g_per_cm3": 3.45}, "thermal_conductivity": {"method": "Calculated by the harmonic theory of Allen and Feldman, in r²SCAN+rVV10 without spin, by our plane-wave PAW DFT code. That relaxed the cell's atoms again at its volume, to 0.003 eV/Å, and found its force constants by perturbation theory, at 500 eV and Γ. They were interpolated to 4×4×4 wavevectors, with the long-ranged forces of the Born charges. A mode's diffusivity sums its couplings to the others by the heat flux, and we gave that sum's delta function a Gaussian's standard deviation of 1.5 meV, which is four spacings of the lower half of the modes. The modes have Bose–Einstein statistics, and the structure is frozen at every temperature. Anharmonicity, the long free paths of sound waves, any electrons' heat and a film's interfaces are left out.", "known_error": "It usually reads low, and it failed its check on films. For about 55 bulk oxide glasses at room temperature, it gave a median 0.8 of the measured value, and 0.65 to 1.1 for eight in ten. About a quarter of those were measured as diffusivities, which we multiplied by our own heat capacities. For 19 oxide and nitride films the median was 0.8 too, but that range was 0.5 to 1.6, and it predicted the changes between one laboratory's films no better than assuming none. In–Zn and In–Ga–Zn oxides read 0.45 to 0.75, and no oxide of Hf or Zr could be checked. Other temperatures are nearly unchecked, and the cold values can be much lower still, as Si₃N₄'s was at 100 K.", "at_300_k_w_per_m_k": 1.4, "along_x_y_and_z_at_300_k_w_per_m_k": [1.37, 1.41, 1.42], "by_temperature_w_per_m_k": {"100 K": 0.547, "150 K": 0.859, "200 K": 1.1, "250 K": 1.27, "300 K": 1.4, "400 K": 1.57, "500 K": 1.67, "600 K": 1.73}}, "dielectric_response": {"method": "Perturbation theory in r²SCAN+rVV10 by our DFT code, on a shifted 2×2×2 mesh, with the ions' part from the harmonic modes at Γ. One soft mode can dominate that part in a cell.", "known_error": "These weren't themselves checked against measurements. In 356 oxide cells both constants were a median 2% above those of a method in VASP, whose static constant erred by about 25% against measured oxides. That one was 1.6 to 1.8 times too high for five of nine films with much La or Zr, and only 0.4 to 0.6 of the four highest measured constants, those of Nb₂O₅, SrTa₂O₆, LaLuO₃ and a bismuth borate.", "electronic_dielectric_constant": 3.66, "static_dielectric_constant": 13.7, "mean_born_charges_e": {"Al": 3.02, "O": -2.1, "Ti": 4.44}}, "notes_on_the_results": {"remarks": ["2 melts gave no relaxation. The relaxation stalled."]}, "run_times": ["r²SCAN+rVV10 relaxation, perturbation theory with a field and Allen–Feldman sums in our DFT code (96 atoms): 373 s on 16 vCPUs (AMD EPYC)."]}